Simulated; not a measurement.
{"formula": "Li(O2)4", "space_group": "R-3m", "property": "orbital make-up of the electronic states", "method": {"name": "r²SCAN, with Löwdin's projections of the states", "program": "our DFT code", "known_error": "In our tests on 61 crystals, our DFT code and VASP agreed within 0.05 eV on a centre and 1 point on a share nine times in ten, but another choice of orbitals often changes a share by 10 to 60% of itself, and typically moves a centre by 0.1 eV, or by 0.3 for an early metal's d and 0.7 for a metal's p."}, "notes": ["Our DFT code projects the states on free atoms' orbitals, made orthogonal by Löwdin's method, and our own script averages over energy, so counts and shares are approximate.", "A shell's centre is the mean energy of the middle 80% of its filled states, over all its element's atoms, and its marks are the means around their 10% and 90% points. Its count includes its share of the bonds, so a formally empty shell has one too.", "What a shell has below the lowest energy that is counted, as in the 2s bands of N, O and F, is left out, so its count can be short.", "Energies are from the Fermi level, and states are counted down to −12 eV. A shell may have gaps between its marks, so its centre is a mean and needn't be a level. Weight in a distant band can pull a mark far out, and the centre too.", "Densities of states are of both spins, and are converged to about 5%, except beside narrow peaks and in dips. Those at the Fermi level are averaged over about 0.1 eV, so beside a steep edge they take in its tail.", "The rest of the states lies in shells that aren't named, such as most elements' outer s, or in no orbital, as between the atoms. Most metals' empty p shells aren't projected on, so their neighbours' counts and shares take in part of that weight.", "The remaining notes are on the crystal's structure and ground state.", "r²SCAN can give a metal moments that are too large, or that the real one lacks, and can choose the wrong order."], "caution": "The crystal's structure or ground state is in some doubt; see the notes after the results.", "structure": {"cell": {"a": 5.764, "c": 11.387}, "sites": [["Li", "3a", 0, 0, 0], ["O", "6c", 0, 0, 0.4472], ["O", "18h", 0.1661, 0.8339, 0.7789]], "relaxed_in": "r²SCAN", "starting_structure": "a calculated one from the Materials Project"}, "values": {"filled_shells": {"O 2p": {"electrons_per_atom": 3.9, "centre_eV": -6.23, "lower_mark_eV": -9.2, "upper_mark_eV": -1.7}}, "states_at_the_fermi_level_per_eV_per_atom": 0.03, "mean_states_per_eV_per_atom_in_ranges_from_the_fermi_level": {"−1.5 to 0 eV": 0.17, "−0.3 to 0 eV": 0.11, "0 to 0.3 eV": 0.16, "0 to 1.5 eV": 0.5}, "shares_at_the_fermi_level_percent": {"O 2p": 97, "the rest": 3}, "states_at_the_fermi_level_per_eV_per_atom_of_its_element": {"O 2p": 0.033}}, "ground_state": {"method": "r²SCAN", "program": "our DFT code", "energy_above_hull_meV_per_atom": 56, "magnetic_order": "ferrimagnetic", "kind_of_order_is_decided_in_this_method": false}, "notes_on_the_results": {"notes": ["Within 1.5 eV of the Fermi level the density of states, per eV and atom and averaged over about 0.1 eV, is highest (1.22) at +1.10 eV. It stays above half of that from +0.98 to +1.28 eV. Unaveraged, it is under 0.002, as in a gap or a very light band, from about −1.18 to −0.83 eV.", "The remaining notes are on the crystal's structure and ground state.", "The crystal's relaxation moved far from the starting structure.", "The crystal's relaxation began in space group C2 with 9 atoms in the primitive cell, and ended within 0.03 Å of the higher symmetry of space group R-3m.", "The magnetic order is undecided, since the lowest states are too close to rank with confidence.", "The crystal's O₂ or O₃ groups have unpaired electrons, which r²SCAN spreads into a band. The superoxides of K, Rb and Cs are really insulators (Kováčik et al., 2012, arXiv:1206.1423), and this crystal may well be one too."]}, "run_times": {"this_property": ["Our DFT code, r²SCAN single point with density of states (9 atoms, 7×7×7 k-mesh, 14×14×14 k-mesh for the density of states, spin-polarised): 60 s on 16 vCPUs (AMD EPYC)."]}}